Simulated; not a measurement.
{"formula": "Ca9Ge3N2", "space_group": "P-3m1", "property": "Bader charges", "method": {"name": "r²SCAN, with Bader's analysis of the density", "program": "our DFT code", "known_error": "In our tests on over 100 crystals, our DFT code's and VASP's mean charges of an element differed by 0.01 e in the median, and by about 0.3 e at most, in perchlorates, where our DFT code's match a calculation with all the electrons."}, "notes": ["Sites are numbered by element in the order of the structure's list, and are given only where an element's atoms differ by 0.05 e or more.", "A Bader charge is not an oxidation state: in a salt it's usually smaller, and in an alloy it also counts how the atoms share the space.", "Our own script averages the atoms' charges, and gives any maximum of the density on a bond between two like atoms of a non-metal or metalloid to those atoms.", "Electrons between the atoms, as in an electride, count as an atom's unless the density has a maximum there.", "The remaining notes are on the crystal's structure and ground state.", "r²SCAN can give a metal moments that are too large, or that the real one lacks, and can choose the wrong order."], "structure": {"cell": {"a": 6.795, "c": 8.347}, "sites": [["Ca", "3e", 0.5, 0, 0], ["Ca", "6i", 0.1733, 0.8267, 0.3235], ["Ge", "1a", 0, 0, 0], ["Ge", "2d", "1/3", "2/3", 0.66], ["N", "2d", "1/3", "2/3", 0.168]], "relaxed_in": "r²SCAN", "starting_structure": "a calculated one from the Alexandria database"}, "values": {"mean_charges_e": {"Ca": 1.3, "Ge": -2.4, "N": -2.02}, "charges_of_unlike_sites_e": {"Ca1": 1.36, "Ca2": 1.27}, "mean_basin_volumes_Å3": {"Ca": 15.5, "Ge": 50.0, "N": 18.2}, "electrons_outside_the_atoms_per_formula_unit": 0.5}, "ground_state": {"method": "r²SCAN", "program": "our DFT code", "energy_above_hull_meV_per_atom": 1, "magnetic_order": "ferromagnetic"}, "notes_on_the_results": {"notes": ["The density has maxima away from the nuclei, whose 0.50 electrons per formula unit belong to no atom.", "The basins leave out 2% of the cell, where the density is under 0.001 electrons per bohr³ or belongs to no atom."]}, "run_times": {"this_property": ["Our DFT code, r²SCAN single point with Bader charges (14 atoms, 288 k-points, spin-polarised): 31 s on 16 vCPUs (AMD EPYC)."]}}